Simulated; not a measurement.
{"formula": "CuMnPtS4", "space_group": "Imma", "property": "band gap", "method": {"name": "HSE06, without phonons or spin–orbit coupling", "program": "dft", "known_error": "In our tests on 44 magnetic insulators of 3d metals, HSE06 missed the measured gap, mostly an edge of absorption, by 0.7 eV on average, and was usually too wide."}, "notes": ["HSE06's band edges were sought on its k-mesh, at points where the ground state's bands lie at or near their edges, and where its own levels pointed to a narrower gap. So a place that symmetry doesn't fix is usually taken from those bands, and is only rough.", "HSE06 can hold up moments and open a false gap in a compound that is really a metal, as many with one d electron or a mixed valence are.", "HSE06 with spin–orbit coupling isn't set up here for magnets.", "Spin–orbit coupling, which is left out, may change this gap.", "Coordinates of k are in the reciprocal axes of the conventional cell.", "The remaining notes are on the crystal's structure and ground state.", "r²SCAN can give a metal moments that are too large, or that the real one lacks, and can choose the wrong order."], "caution": "The crystal's structure or ground state is in some doubt; see the notes after the results.", "values": {"band_gap_eV": 0.44, "gap_type": "indirect", "valence_top_at": "Γ", "conduction_bottom_at": "near k = (0.5, 0.43, 0.5)", "least_direct_gap_eV": 0.79, "least_direct_gap_at": "near k = (0.5, 0.43, 0.5)", "band_gap_with_spin_orbit_eV": null}, "structure": {"cell": {"a": 6.792, "b": 7.082, "c": 10.235}, "sites": [["Cu", "4e", 0, 0.25, 0.6423], ["Mn", "4c", 0.25, 0.25, 0.25], ["Pt", "4a", 0, 0, 0], ["S", "8h", 0, 0.0152, 0.2336], ["S", "8i", 0.2391, 0.25, 0.0008]], "relaxed_in": "r²SCAN", "starting_structure": "a calculated one from the Alexandria database"}, "ground_state": {"method": "r²SCAN", "program": "dft", "energy_above_hull_meV_per_atom": 0, "band_gap_eV": 0.0, "band_gap_with_spin_orbit_eV": 0.0, "magnetic_order": "antiferromagnetic"}, "notes_on_the_results": {"notes": ["The remaining notes are on the crystal's structure and ground state.", "The ground state's bands, in r²SCAN, touch or overlap only slightly, and that functional can close a real gap."]}, "run_times": {"this_property": ["HSE06 single point with band energies, 3 runs (14 atoms, 4×4×4 k-mesh, spin-polarised): from 64 s (bands at 3 k-points) to 79 s (bands at 5 k-points) on 16 vCPUs (AMD EPYC), summing to 3.5 min.", "PBEsol+U single point, 2 runs (14 atoms, 16 k-points, spin-polarised): 9 s each on 4 vCPUs (AMD EPYC).", "PBEsol+U search for the lowest filling of the orbitals (14 atoms, 16 k-points, spin-polarised, light settings): 16 s on 4 vCPUs (AMD EPYC).", "Together these used 58 vCPU-minutes."]}}